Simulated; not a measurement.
{"formula": "BiVO4", "space_group": "Pbcn", "property": "point defect", "of": {"defect": "V on Bi's site"}, "method": {"name": "r²SCAN supercell at one k-point, searched from several starting structures in PBEsol, relaxed in VASP, given its energies by single points in our DFT code, corrected for its size, and set against HSE06's band edges", "program": "VASP 6.6.1 for the supercells' structures, with our DFT code for their energies, our DFT code for the band edges and the permittivity, and pydefect 0.10.1 for the correction", "known_error": "This sort of defect wasn't checked systematically, but donors' levels deeper than 0.1 eV were 0.4 eV from measured ones on average, and anion vacancies' 0.6 eV; formation energies were 0.5 eV off for Schottky and Frenkel pairs, nearly all in halides, and a like calculation of neutral oxygen vacancies was 0.8 eV off. All those tests but the oxygen vacancies' had VASP's energies for the supercells, and not our DFT code's. The cells weren't relaxed again in our DFT code, which would usually change the energies only slightly. A capture's relaxation and emission peak are more sensitive to that."}, "notes": ["Only the nearest neighbours are listed, so longer bonds may be left out. In such a compound of Bi and V, HSE06's gap may be too wide as well as too narrow, and the levels' depths err with it. The edges' error also passes into the formation energies of charged states, and of those with a shallow or localised carrier.", "The remaining notes are on the crystal's structure and ground state.", "A real form can lie above another if it is made at high pressure or temperature. DFT can also misrank two forms, as r²SCAN puts rutile above anatase, and hcp Co above bcc.", "With spin–orbit coupling a gap in r²SCAN is usually too narrow, so it needn't be nearer the real one than the gap without."], "caution": "Some of these results are doubtful; see the notes after them.", "values": {"host_band_gap_eV": 3.73, "stable_charges": [2, 1, 0, -1], "further_charges_may_be_stable": true, "transition_levels": [{"charges": "+2/+1", "above_valence_band_eV": 1.68, "below_conduction_band_eV": 2.05}, {"charges": "+1/0", "above_valence_band_eV": 2.39, "below_conduction_band_eV": 1.35}, {"charges": "0/-1", "above_valence_band_eV": 2.87, "below_conduction_band_eV": 0.87}], "formation_energy_with_fermi_level_at_valence_band_top_eV": {"+2": -2.34, "+1": -0.66, "0": 1.73, "-1": 4.6, "-2": 8.8}, "formation_energy_with_fermi_level_in_mid_gap_eV": 1.21, "growth_for_these_energies": {"favours_the_defect": "most", "chemical_potentials_from_elements_at_0_K_eV": {"V": -3.98, "Bi": -0.88}, "in_equilibrium_with": ["solid V₉O₁₇", "solid V₆O₁₃ from the Materials Project"]}, "opposite_growth": {"chemical_potentials_from_elements_at_0_K_eV": {"V": -6.57, "Bi": -1.69}, "in_equilibrium_with": ["O₂ gas at 1000 K and 1 bar", "solid Bi₄V₂O₁₁ from the Materials Project"], "adds_to_formation_energy_eV": 1.77}, "unpaired_electrons": {"+2": 0, "+1": 1, "0": 2, "-1": 3}, "capture_of_a_carrier": {"charge_before": 2, "captures": "electron", "zero_phonon_line_eV": 2.05, "relaxation_energy_eV": 1.01, "mean_phonon_energy_meV": 72, "huang_rhys_factor": null, "classical_barrier_to_nonradiative_capture_eV": 0.27, "emission_peak_if_radiative_eV": 1.04, "emission_width_at_300_K_eV": 0.68}}, "structure": {"cell": {"a": 5.023, "b": 11.979, "c": 5.307}, "sites": [["Bi", "4c", 0, 0.1148, 0.25], ["V", "4c", 0, 0.3935, 0.25], ["O", "8d", 0.1467, 0.3076, 0.0436], ["O", "8d", 0.2442, 0.0343, 0.9154]], "relaxed_in": "r²SCAN", "starting_structure": "a measured one from the Crystallography Open Database"}, "ground_state": {"method": "r²SCAN", "program": "our DFT code", "energy_above_hull_meV_per_atom": 8, "magnetic_order": "none"}, "notes_on_the_results": {"notes": ["Charges from +2 to −2 were calculated, in a supercell of 96 atoms whose images lie 10.6 Å apart. There, at one mean-value k-point, away from Γ, VASP relaxed 29 defect structures with PBEsol, and then, with r²SCAN, the best at each charge that the defect held. A relaxation stops, often at its first step in the second functional, once it is predicted to gain under 4 meV more in the first or 8 meV in the second, and that gain is counted. One that runs out of steps may have up to 50 meV left. The size correction (after Kumagai and Oba) uses a static permittivity taken as 34 to 189 by axis. In our DFT code's perturbation theory with r²SCAN a polar vibration is too near zero in frequency to fix the permittivity, and that vibration is taken as real and very soft.", "Aligned by the mean electrostatic potential, HSE06's valence-band top lies 0.52 eV below r²SCAN's, and its conduction-band bottom 0.46 eV above r²SCAN's, whose gap is 2.76 eV with the supercell's settings. These values leave out spin–orbit coupling, which narrows the ground state's gap by 0.16 eV. Unless it is said below, a deep level stays put while those edges move, so its depth changes by that edge's shift.", "The formation energies and levels are from single points in our DFT code with r²SCAN, at the same k-point, on the structures that VASP relaxed: the perfect cell's and the defect's at charges of +2, +1, 0, −1 and −2. The elements' energies are our DFT code's too, as the chemical potentials are. The structures, the spins, the orbitals that decide which states count and the relaxation that follows a capture are VASP's. So are r²SCAN's own gap and band edges above, and the energy by which the perfect crystal traps a carrier, which therefore compares only roughly with the energies here.", "At a charge of +2, it has 6 O at 1.73 to 2.24 Å, where Bi had 8 O at 2.34 to 2.66 Å (of which 2 O are now 3.30 to 3.46 Å away), and lies 0.6 Å off the site, and one O atom has moved 1.4 Å towards the defect's site. At a charge of +1, with one unpaired electron and 84% of the atoms' spin on one V, it has 5 O at 1.75 to 2.04 Å, where Bi had 8 O at 2.34 to 2.66 Å (of which 3 O are now 3.00 to 3.70 Å away), and lies 0.6 Å off the site, and one O atom has moved 1.5 Å towards the defect's site. At a charge of 0, with two unpaired electrons and 87% of the atoms' spin on one V, it has 5 O at 1.95 to 2.03 Å, where Bi had 8 O at 2.34 to 2.66 Å (of which 3 O are now 3.11 to 3.30 Å away), and lies 0.6 Å off the site. At a charge of −1, with three unpaired electrons and 79% of the atoms' spin on one V, it has 5 O at 2.01 to 2.15 Å, where Bi had 8 O at 2.34 to 2.66 Å (of which 3 O are now 3.00 to 3.21 Å away), and lies 0.6 Å off the site.", "At a charge of −2 it or the atoms near it can rearrange, but the best such structure that was found misses being stable by 0.47 eV where it comes nearest: it has 5 O at 1.85 to 2.20 Å, where Bi had 8 O at 2.34 to 2.66 Å (of which 3 O are now 3.41 to 3.48 Å away), and lies 1.1 Å off the site.", "At a charge of +2 the defect can capture an electron from the conduction-band bottom, which frees 2.05 eV. The atoms then move, by 6.8 amu^½ Å in mass-weighted distance, and give 1.01 eV to phonons, so the emission peaks at 1.04 eV. Of that relaxation, 0.26 eV is the correction for the cell's size, mostly for the ions' polarisation beyond it. The motion and its forces are only those within the cell. By the forces that set off that motion, the phonons' mean energy is 72 meV, and so the Huang–Rhys factor is 14. That makes the band 0.64 eV wide at half its height in the cold, and 0.68 eV at 300 K. The two states' parabolas cross 0.27 eV up, which is the classical barrier to capture without light. Any error in HSE06's gap passes into these energies. Stiff modes rule the phonons' mean energy, and far softer ones the atoms' motion, so that Huang–Rhys factor can't be trusted. This isn't the light of a transition within V's own d or f shells, which wasn't calculated. The electron is taken from its band's edge, though by this method it first traps itself in this crystal, by 0.60 eV, which would lower the zero-phonon line by as much. In our tests in GaN, this method's emission peaks were 0.15 to 0.9 eV too low.", "Where V has a partly filled d or f shell, its levels are less sure, since r²SCAN misplaces such a shell. At a charge of −2 a state with four unpaired electrons lay lowest in PBEsol, but had some of its charge in a band. So the one that was kept, with no unpaired electrons, may be an excited state, and that charge more stable than it seems.", "O₂ is taken as no richer than at 1000 K and 1 bar, and all else is at 0 K. With the Fermi level less than 1.17 eV above the valence-band top its energy is below zero, so it would form until it had pushed the Fermi level back.", "The remaining notes are on the crystal's structure and ground state.", "The crystal lies 8 meV per atom above another structure of this formula, one from the Materials Project in space group I4_1/a.", "Without spin–orbit coupling, a wide gap in r²SCAN of an oxide of Bi is typically within about 10% of the measured edge of absorption."]}, "run_times": {"this_property": ["Our DFT code, r²SCAN single point, 7 runs: from 13 s (24 atoms, 32 k-points) to 3.4 min (96 atoms, 1 k-point, spin-polarised, charged cell) on 4 vCPUs (Intel Xeon), summing to 10 min.", "Our DFT code, HSE06 single point with band energies (24 atoms, 36 k-points, bands at 6 k-points): 3.5 min on 16 vCPUs (AMD EPYC).", "Our DFT code, r²SCAN single point with band energies (24 atoms, 64 k-points, bands at 4 k-points): 14 s on 4 vCPUs (AMD EPYC 9R45).", "Our DFT code, r²SCAN DFPT Γ-point phonons, permittivity and Born charges with their ground state (24 atoms, 48 k-points, further k-points of its own for the field's response): 6.5 min on 16 vCPUs (Intel Xeon).", "Our DFT code, r²SCAN DFPT Γ-point phonons with their ground state (24 atoms, 192 k-points): 4.4 min on 16 vCPUs (Intel Xeon).", "pydefect, finite-size charge corrections, 29 runs: 2 to 3 s each on 4 vCPUs, summing to 74 s.", "Its runs, timed or not, include those on the perfect crystal, and any on an element, but not those behind its hull of competing phases."]}}